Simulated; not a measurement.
{"fragment": "CH3CHNCH3", "formula": "C3H7N", "face": "Al₃Sc(111)", "about": "Part of a network of reactions for the thermal atomic layer deposition of Al3Sc on itself. The slab was cut from the crystal at rev-vdW-DF2's lattice (a = 4.094 Å), and is 7.3 Å thick, with its lowest 50% of atoms held and Al and Sc outermost. In rev-vdW-DF2 it had the lowest surface energy of 9 endings of 5 low-index faces that aren't polar, each in its smallest cell, at chemical potentials midway between those of the film's equilibria with its two neighbouring solids. In rev-vdW-DF2's tests of this slab with Cl, CO and an adatom, a finer k-mesh than the energies' moved an energy of adsorption by up to 0.03 eV (2.3%), a wider cell (where the site was the same) by 0.04 eV (2.8%), and more held layers by 0.11 eV (7.6%), where the percentages are of those energies' mean size.", "method": "Plane-wave PAW DFT. rev-vdW-DF2 made the structures and vibrations, from starts that learned potentials proposed, and r²SCAN+rVV10, optB88-vdW and RPBE are single points on those structures. optB88-vdW is close kin to rev-vdW-DF2, so their agreement shows little, and RPBE has no dispersion, so it binds large fragments too weakly. A star marks what is adsorbed. Each fragment is alone in its cell on a clean face, where a film that grows is crowded and rough. Energies are electronic, with no zero-point energy unless they say so. The slab is Al48Sc16, with its lowest 32 atoms held, in a cell of 1.16 nm² by 25 Å, with a dipole correction. Its k-mesh is 2×2 shifted for structures and 3×3 shifted for energies, which are extrapolated from a Gaussian smearing of 0.2 eV. Each energy had a search for lower electronic states. rev-vdW-DF2's also tested for a magnet, and the other methods have spin only where it found one. Free molecules and solids were relaxed in rev-vdW-DF2 too, in cells and meshes of their own, and each method has one cutoff for them and the slab. Atoms count as bonded within 1.22 times the sum of their covalent radii plus 0.1 Å, and hollows of different stacking aren't told apart. Wavenumbers are with the slab held still, so by the reduced mass the stretch of a bond to one of its atoms is too low, by up to about half where that atom is much the lighter.", "search": "The learned potential PET-MAD relaxed 112 starts, which were made by docking it at random sites. It then tried 64 changes to the lowest. Another learned potential relaxed 144 more starts. DFT relaxed 4 of the proposed structures.", "known_errors": ["Against 9 binding energies of H, O and small molecules on Ru, Rh and Ir, derived from measurements, the mean absolute error was 0.33 eV (29% of the mean size) in rev-vdW-DF2, 0.49 (43%) in r²SCAN+rVV10, 0.33 (29%) in optB88-vdW and 0.29 (25%) in RPBE. In rev-vdW-DF2, all of them were too strong. RPBE's error is mostly that of NH₃ and two alkanes, which it binds too weakly or not at all. In rev-vdW-DF2, 7 differences between them of over 0.2 eV (0.61 on average) were 25% off, and 100% had the right sign. So rev-vdW-DF2 missed our pass mark (0.2 eV and 25%, with differences under 50% off and 85% right in sign). Trends between faces are barely tested. No measured case had a halogen, a precursor or a large ligand, or was on Mo or a compound.", "A random 75 early fragments were searched again, about three times as hard and from another seed. In rev-vdW-DF2 that found a state over 0.1 eV lower (3% of a mean formation energy) in 6 of them, by at most 0.8 eV. The larger ones among them had had about 50 to 65 starts on PET-MAD, where later ones have 112."], "adsorption_energy_eV": {"reaction": "CH3CHNCH3(g) → CH3CHNCH3*", "rev-vdW-DF2": -1.78, "r²SCAN+rVV10": -1.93, "optB88-vdW": -1.82, "RPBE": -0.61, "range": "1.32 eV, 86% of their mean size (0.15 eV without RPBE)", "signs": "agree"}, "formation_energy_eV": {"reaction": "3 CH4(g) + NH3(g) → CH3CHNCH3* + 4 H2(g)", "rev-vdW-DF2": 1.68, "r²SCAN+rVV10": 1.97, "optB88-vdW": 1.59, "RPBE": 3.19, "range": "1.60 eV, 76% of their mean size (0.38 eV without RPBE)", "signs": "agree"}, "desorption": {"about": "Whole, by detailed balance with an ideal gas, assuming that every collision sticks with no barrier, on 15 sites a nm². It may react sooner. The adsorbate's atoms vibrate harmonically on a rigid slab, with imaginary modes and those under 50 cm⁻¹ raised to that, which understates the entropy of what is loosely bound.", "°C": [200, 300, 400], "rev-vdW-DF2_zero_point_change_on_adsorbing_eV": 0.03, "free_energy_of_adsorption_at_10_Pa_eV": {"rev-vdW-DF2": [-0.39, -0.11, 0.17], "r²SCAN+rVV10": [-0.55, -0.26, 0.01], "optB88-vdW": [-0.44, -0.15, 0.13], "RPBE": [0.77, 1.06, 1.34]}, "log10_rate_constant_per_s": {"rev-vdW-DF2": [-0.1, 3.0, 5.2], "r²SCAN+rVV10": [-1.8, 1.7, 4.1], "optB88-vdW": [-0.6, 2.6, 4.9], "RPBE": [12.3, 13.3, 14.0], "range": [14.1, 11.6, 9.9], "range_without_RPBE": [1.7, 1.3, 1.1]}}, "in_rev-vdW-DF2": {"bonded": "C to 1 Al and 1 Sc; N to 1 Al and 1 Sc", "bonds_to_the_slab_Å": {"C5–Al(s)": [2.17], "C5–Sc(s)": [2.43], "N7–Al(s)": [1.95], "N7–Sc(s)": [2.2]}, "own_bonds_Å": {"C1–C5": 1.53, "C5–N7": 1.47, "N7–C8": 1.47}, "bader_charge_e": -1.46, "bader_charges_e": {"C1": -0.01, "C5": -0.34, "N7": -1.4, "C8": 0.31}, "work_function_eV": {"clean": 4.43, "with_it": 3.93}, "d_band_centre_of_the_bonded_atoms_when_clean_eV": 1.95, "largest_move_of_a_slab_atom_Å": 0.24, "wavenumbers_cm-1": "90 121 138 201 220 258 271 306 343 430 557 787 895 980 1034 1064 1092 1117 1159 1249 1361 1393 1399 1420 1440 1450 2820 2852 2889 2941 2955 2975 2990", "poses_and_their_eV_above_it_on_the_structures_mesh": [["C to 1 Al and 1 Sc; N to 1 Al and 1 Sc", 0.0], ["C to 1 Al and 1 Sc; H to 1 Sc; N to 1 Al and 1 Sc", 0.0], ["C to 1 Al and 1 Sc; N to 1 Al and 1 Sc", 0.07], ["C to 1 Al and 1 Sc; H to 1 Sc; N to 1 Al and 1 Sc", 0.09]], "structure_Å": "C1 0.00 0.00 2.68; H2 -0.69 0.85 2.74; H3 0.99 0.41 2.37; H4 0.13 -0.40 3.70; C5 -0.54 -1.05 1.72; H6 -1.49 -1.45 2.12; N7 0.39 -2.16 1.46; C8 0.99 -2.78 2.65; H9 0.21 -3.16 3.33; H10 1.64 -2.08 3.20; H11 1.62 -3.63 2.34; Sc(s) 1.14 -0.71 -0.02; Al(s) -1.74 -0.60 -0.03; Al(s) -0.27 -3.32 0.03"}, "run_times": ["a search for a fragment's poses with the learned potential PET-MAD (75 atoms): 501 s on 16 vCPUs (AMD EPYC).", "relaxations with a learned potential, and not DFT (75 atoms): 14 s on one shared H100.", "rev-vdW-DF2 relaxation of a slab, 5 runs (64 to 75 atoms): 17 to 125 s each on 16 vCPUs (AMD EPYC).", "rev-vdW-DF2 single point on a slab, with a search for lower electronic states, 3 runs (64 to 75 atoms): 14 to 214 s each on 16 vCPUs (AMD EPYC).", "r²SCAN+rVV10 single point on a slab, with a search for lower electronic states, 2 runs (64 to 75 atoms): 59 to 118 s each on 16 vCPUs (AMD EPYC).", "optB88-vdW single point on a slab, with a search for lower electronic states, 2 runs (64 to 75 atoms): 23 to 28 s each on 16 vCPUs (AMD EPYC).", "RPBE single point on a slab, with a search for lower electronic states, 2 runs (64 to 75 atoms): 12 to 40 s each on 16 vCPUs (AMD EPYC).", "rev-vdW-DF2 force constants of an adsorbate by finite differences in the DFT code, 2 runs (75 atoms): 277 to 624 s each on 16 vCPUs (AMD EPYC)."]}